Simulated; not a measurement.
{"formula": "YbPdGa", "space_group": "Pnma", "property": "optical response and colour of a metal", "method": {"name": "r²SCAN", "program": "dft", "known_error": "In our tests on 21 metals, its reflectance near 633 nm missed the measured one by 4 percentage points in the median, but by 19 to 28 in copper, TiN and AuAl₂, and in an earlier test by 38 in VN."}, "notes": ["The spectrum is that of independent particles, without local fields or spin–orbit coupling. The free electrons' damping isn't calculated, but taken as 0.1 eV. The transitions between bands are smeared by 0.1 eV, and their lifetimes, which would smooth peaks and dips, are left out.", "A reflectance is a flat surface's at normal incidence, and the colour is that of its mirror reflection in daylight. They and ε are means over polarisations. The film is free-standing and has that mean ε, and the sunlight is AM1.5G. The sphere is far smaller than the wavelength, and a value for a range is a mean over photon energy.", "Correlation, which makes the electrons of a narrow f band heavier, is left out, so the real plasma energies are probably lower. r²SCAN misplaces the f levels of Yb, so the transitions from or to them are unreliable.", "The lowest plasmon is taken as the first energy at which ε₁ rises through zero with an ε₂ under 2, or under 5 if that zero is sharp. The strongest peak of energy loss can lie far higher. Over 8 eV ε₁ often grazes zero, so the plasmon can be many eV wide, and another zero could have counted. Its energy hasn't been tested against measurement.", "The remaining notes are on the crystal's structure and ground state.", "r²SCAN binds trivalent Yb too weakly, by about 0.6 eV for each Yb atom beyond its usual error, and divalent YbCl₂ by 0.4, in our tests against measurement. It also puts Yb's filled 4f levels too high, which narrows the gap of a compound of divalent Yb or closes it."], "caution": "The crystal's structure or ground state is in some doubt; see the notes after the results.", "structure": {"cell": {"a": 6.927, "b": 4.399, "c": 7.635}, "sites": [["Yb", "4c", 0.0178, 0.25, 0.192], ["Pd", "4c", 0.2858, 0.25, 0.8955], ["Ga", "4c", 0.1676, 0.25, 0.5733]], "relaxed_in": "r²SCAN", "starting_structure": "a calculated one from the Materials Project"}, "values": {"unscreened_plasma_energy_of_free_electrons_eV": 3.55, "least_unscreened_plasma_energy_over_polarisations_eV": 2.49, "polarisation_of_plasmon_and_onset": "along b", "lowest_plasmon_eV": 13.45, "interband_onset_eV": null, "reflectance_percent": {"450 nm": 52, "550 nm": 58, "633 nm": 60, "650 nm": 62}, "permittivity_at_633_nm": {"ε1": -6.4, "ε2": 14}, "interband_ε2": {"0.5 eV": 93, "0.75 eV": 77, "1 eV": 41, "1.25 eV": 27, "1.5 eV": 21, "2 eV": 14, "3 eV": 8.7, "5 eV": 5.0}, "plasmonic_quality_−ε1/ε2_at_633_nm": 0.45, "colour_CIELAB": {"L*": 81, "a*": -1, "b*": 5, "C*": 5}, "sunlight_absorbed_by_an_opaque_piece_percent": 34, "daylight_through_a_10_nm_film_percent": 30, "width_of_hyperbolic_range_eV": 0.0, "absorption_of_a_small_sphere_in_water_um2_per_um3": {"400 to 700 nm": 24, "700 to 1350 nm": 4.7}, "mean_interband_ε2_from_800_to_2500_nm": 49}, "ground_state": {"method": "r²SCAN", "program": "dft", "energy_above_hull_meV_per_atom": 0, "magnetic_order": "none"}, "notes_on_the_results": {"notes": ["The free electrons' plasma energy is 3.55 eV (3.7 along a, 4.3 along b and 2.5 along c). The plasmon is given for light polarised along b, where the crystal conducts best. That polarisation's ε₁ first rises through zero at 3.47 eV, but with an ε₂ of 6.4 that is too damped to count as a plasmon. The lowest zero that is sharp, or has little loss, is the plasmon at 13.45 eV.", "For light polarised along b, the ε₂ of the transitions between bands is already over 1 at 0.3 eV, the lowest energy that is looked at, so no onset is given. A clear window, in which it stays under 1 just above the plasmon, is looked for only where the plasmon lies under 5 eV.", "At 633 nm, by axis, ε is −6.3 + 11i along a, −9.8 + 12i along b and −3.0 + 19i along c. Depending on the polarisation, it reflects 59% along a, 66% along b and 56% along c, a contrast of 10 points.", "The absorption of a small sphere of it in water has no strong, clear peak between 0.5 and 5 eV, but rises to 80 μm² per μm³ by 5 eV. The sphere's plasmon needs ε₁ near −3.5 and a small ε₂.", "From 7.02 eV to 8 eV, the highest that is looked at, ε₁ is negative for one polarisation and positive for another, and that is the widest of several such stretches. But to count as hyperbolic it has to be larger in size than ε₂ in both, and no such range is 0.05 eV wide. Within that stretch it comes nearest at 7.49 eV, where ε is 0.53 + 3.8i along a, −0.10 + 3.6i along b and −0.44 + 3.1i along c.", "The remaining notes are on the crystal's structure and ground state.", "Learned potentials relaxed some other structures of this formula and put them higher, and DFT didn't calculate them, so one may still be lower.", "Spin–orbit coupling takes the ground state's density of states at the Fermi level from 0.94 to 1.65 per eV per atom. So large a change may come from a sharp peak, and is then unreliable."]}, "run_times": {"this_property": ["r²SCAN single point with independent-particle optics (12 atoms, 240 k-points, 60-point k-mesh for the optics, 220 bands, k·p interpolation between the k-points): 3.6 min on 4 vCPUs (AMD EPYC)."]}}